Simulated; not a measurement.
{"material": "amorphous In₅₃Al₂₅Sn₂₂ oxide", "family": "amorphous oxide semiconductors", "design": {"base": "In", "second": "Sn", "second_percent": 22, "third": "Al", "third_percent": 25, "fourth": null, "fourth_percent": 0}, "nominal_atomic_percent": {"Al": 9.58, "In": 20.31, "O": 61.69, "Sn": 8.43}, "method": "One cell of this glass, which learned potentials quenched from the melt and DFT then relaxed. One cell's values scatter about the glass's. Springs kept the hot anions from pairing. So fast a quench leaves more disorder than a real glass has, and the composition may really crystallise or unmix. VASP then calculated the cells in r²SCAN+rVV10 at one k-point, without spin. A cell counts as relaxed if no force is over 0.15 eV/Å. A learned potential proposes how the ions follow a strain or a field, and directions in which it slides are pinned. That can leave one cell's modulus a fifth too high. The moduli are Voigt's averages, an upper bound. Neighbours are counted within 1.32 times the cation's usual distance to its three nearest anions, and their means are over the cations. The mean bond length averages each kind of bond's median. The formation energy is from the elements' crystals and molecules, whose runs had their own cutoff and k-meshes, with no correction. The electrons' responses are plain r²SCAN's. ε∞ is from our DFT code, by perturbation theory on a 3×3×3 mesh, with the cells as VASP had relaxed them. The ions' part of κ is VASP's, with Born charges from a finite field at one k-point. The spectrum is VASP's, of independent electrons on a 3×3×3 mesh, with the empty bands raised by HSE06's shift. Tauc's line is fitted where α is 30,000 to 200,000 per cm, and no gap is given where it ends well below the cells' lowest transitions. The index is at 633 nm, from our DFT code's ε∞, with that spectrum's dispersion.", "check_against_measurements": {"summary": "Against measurements on dense films and bulk glasses of oxides and oxynitrides, this method's mean error, and its root-mean-square error in a change, were: density 1% low and 5% (45 cases); Young's modulus 18% low and 21% (29 cases); index 1% high and 3% (34 cases); dielectric constant κ 3% low and 37% (76 cases); Tauc gap 13% low and 23% (31 cases, and 1 with no value). Over amorphous materials of all sorts, they were 1% high and 2% for 50 bond lengths, and 1% high and 13% for 53 coordination numbers. No formation energy or thermal conductivity was compared. Those cases had ε∞ from VASP's finite field at one k-point, so the index and κ with our DFT code's ε∞ haven't been compared with measurements.", "properties": {"density": {"bar": "met", "least_change_taken_as_resolved": "12%"}, "Young's modulus": {"bar": "missed, with an error in a change of 21% (23% among films), against a bar of 11% and 64% for predicting no change", "least_change_taken_as_resolved": "26%"}, "refractive index": {"bar": "missed, with an error in a change of 4.1% among films, against a bar of 3.5% and 19% for predicting no change", "least_change_taken_as_resolved": "7%"}, "dielectric constant κ": {"bar": "missed, with an error in a change of 37% (45% among films), against a bar of 15% and 90% for predicting no change", "least_change_taken_as_resolved": "57%"}, "mean bond length": {"bar": "missed, with an error in a change of 2.7% among films, against a bar of 2% and 22% for predicting no change", "least_change_taken_as_resolved": "4%"}, "mean coordination number": {"bar": "missed, with an error in a change of 13% (15% among films), against a bar of 10% and 69% for predicting no change", "least_change_taken_as_resolved": "17%"}}}, "atoms_in_the_cell": {"Al": 10, "In": 20, "O": 61, "Sn": 8}, "density_g_per_cm3": 5.877, "youngs_modulus_gpa": 106.057, "mean_coordination": 5.184, "mean_bond_length_angstrom": 2.063, "formation_energy_ev_per_atom": -2.129, "static_dielectric_constant": 13.416, "refractive_index": 2.02, "bulk_modulus_gpa": 95.914, "shear_modulus_gpa": 40.304, "electronic_dielectric_constant": 3.911, "hse06_gap_between_levels_at_gamma_ev": 2.735, "failures": [], "structure_from_the_learned_potential": {"cubic_cell_side_angstrom": 10.83, "positions_angstrom": {"Al": [[2.144, 10.724, 2.646], [5.58, 2.964, 9.322], [1.188, 6.243, 0.858], [7.916, 10.119, 5.627], [9.002, 5.396, 0.243], [4.803, 9.345, 3.062], [5.469, 9.774, 0.097], [3.078, 1.074, 8.456], [7.44, 7.767, 9.114], [10.258, 3.881, 8.888]], "In": [[2.539, 3.954, 9.771], [7.42, 0.063, 2.398], [10.061, 0.705, 8.0], [4.688, 2.033, 1.184], [4.181, 9.377, 6.159], [1.783, 3.62, 2.82], [2.051, 7.441, 3.374], [9.961, 1.329, 3.209], [1.523, 1.341, 5.506], [6.836, 7.148, 1.198], [10.336, 8.966, 1.439], [0.476, 1.352, 0.11], [7.308, 3.853, 2.839], [9.17, 6.753, 3.516], [8.403, 6.867, 6.499], [6.392, 10.763, 8.055], [7.918, 2.124, 10.705], [0.139, 9.113, 5.352], [4.881, 6.281, 8.562], [4.235, 5.421, 1.178]], "O": [[3.372, 0.252, 5.185], [6.148, 0.534, 0.631], [3.926, 2.291, 9.531], [6.774, 1.782, 8.895], [0.739, 3.104, 9.803], [5.217, 6.624, 10.613], [2.073, 5.363, 5.661], [9.371, 10.76, 1.677], [8.237, 4.752, 7.083], [1.515, 7.937, 1.138], [4.993, 5.102, 5.687], [3.955, 7.566, 7.196], [8.956, 3.936, 10.117], [0.038, 8.115, 3.435], [8.461, 8.095, 2.085], [6.233, 9.941, 6.149], [10.708, 9.037, 10.15], [1.87, 7.747, 8.96], [7.934, 6.635, 10.378], [3.299, 1.214, 2.544], [5.663, 4.256, 8.18], [1.673, 0.354, 9.308], [0.841, 0.096, 3.853], [8.397, 0.311, 4.274], [3.141, 5.059, 8.069], [8.929, 7.981, 8.267], [6.041, 5.592, 2.379], [10.823, 2.723, 4.659], [6.587, 9.233, 9.658], [5.462, 2.862, 3.043], [8.839, 8.615, 5.342], [0.422, 2.381, 1.915], [9.913, 5.76, 5.176], [9.536, 1.079, 9.92], [8.342, 0.016, 7.184], [4.252, 10.736, 7.903], [3.675, 6.174, 3.1], [2.841, 2.933, 4.539], [2.218, 8.32, 5.334], [3.227, 3.568, 1.154], [10.803, 5.425, 8.302], [3.803, 9.854, 10.628], [8.159, 2.164, 1.991], [5.76, 8.893, 1.634], [10.095, 2.817, 7.451], [2.456, 2.286, 7.23], [6.022, 3.376, 0.152], [0.461, 10.769, 6.59], [7.305, 6.256, 4.667], [10.509, 6.255, 0.006], [1.275, 10.525, 1.114], [5.098, 2.547, 6.058], [5.605, 0.032, 3.46], [7.845, 3.354, 4.872], [6.615, 7.053, 7.762], [0.231, 7.66, 6.923], [5.091, 8.283, 4.411], [1.101, 5.544, 2.466], [8.684, 5.222, 1.973], [3.098, 9.284, 2.835], [2.55, 5.737, 10.761]], "Sn": [[4.532, 1.592, 4.276], [1.957, 9.304, 10.334], [5.367, 6.366, 4.197], [10.679, 7.341, 8.96], [9.648, 3.901, 5.793], [6.551, 3.958, 6.369], [2.082, 6.92, 6.916], [3.315, 3.94, 6.31]]}}, "structure_relaxed_by_dft": {"cubic_cell_side_angstrom": 10.827, "positions_angstrom": {"Al": [[2.138, 10.718, 2.645], [5.572, 2.974, 9.325], [1.198, 6.241, 0.837], [7.926, 10.114, 5.625], [8.998, 5.405, 0.243], [4.799, 9.344, 3.055], [5.47, 9.789, 0.089], [3.082, 1.07, 8.457], [7.436, 7.771, 9.111], [10.243, 3.864, 8.893]], "In": [[2.523, 3.94, 9.757], [7.423, 0.055, 2.389], [10.089, 0.655, 8.024], [4.674, 2.025, 1.182], [4.189, 9.375, 6.155], [1.778, 3.627, 2.837], [2.05, 7.435, 3.359], [9.953, 1.341, 3.221], [1.529, 1.335, 5.514], [6.823, 7.152, 1.2], [10.323, 8.966, 1.424], [0.447, 1.347, 0.136], [7.304, 3.85, 2.839], [9.161, 6.767, 3.52], [8.394, 6.856, 6.5], [6.403, 10.782, 8.037], [7.909, 2.117, 10.706], [0.147, 9.115, 5.334], [4.865, 6.284, 8.565], [4.238, 5.393, 1.182]], "O": [[3.372, 0.244, 5.186], [6.155, 0.547, 0.622], [3.925, 2.287, 9.532], [6.775, 1.808, 8.873], [0.721, 3.1, 9.826], [5.208, 6.625, 10.621], [2.073, 5.351, 5.639], [9.382, 10.769, 1.666], [8.23, 4.73, 7.106], [1.521, 7.937, 1.116], [5.004, 5.072, 5.673], [3.96, 7.555, 7.174], [8.948, 3.936, 10.125], [0.033, 8.115, 3.418], [8.445, 8.114, 2.079], [6.235, 9.947, 6.134], [10.699, 9.056, 10.123], [1.882, 7.761, 8.951], [7.932, 6.64, 10.375], [3.298, 1.205, 2.55], [5.638, 4.264, 8.18], [1.669, 0.36, 9.301], [0.841, 0.098, 3.855], [8.393, 0.314, 4.271], [3.122, 5.054, 8.056], [8.928, 7.978, 8.263], [6.041, 5.588, 2.381], [0.002, 2.722, 4.678], [6.587, 9.243, 9.651], [5.457, 2.857, 3.037], [8.844, 8.609, 5.339], [0.423, 2.383, 1.931], [9.902, 5.753, 5.179], [9.523, 1.083, 9.919], [8.36, 0.017, 7.182], [4.26, 10.732, 7.903], [3.672, 6.163, 3.101], [2.851, 2.927, 4.543], [2.214, 8.312, 5.32], [3.207, 3.552, 1.161], [10.788, 5.413, 8.305], [3.798, 9.887, 10.643], [8.152, 2.163, 1.995], [5.757, 8.909, 1.625], [10.097, 2.792, 7.462], [2.459, 2.289, 7.24], [6.009, 3.387, 0.161], [0.492, 10.742, 6.601], [7.3, 6.274, 4.663], [10.506, 6.268, 10.824], [1.279, 10.522, 1.112], [5.114, 2.516, 6.066], [5.607, 0.032, 3.45], [7.85, 3.353, 4.875], [6.605, 7.052, 7.764], [0.232, 7.659, 6.919], [5.08, 8.279, 4.401], [1.101, 5.55, 2.449], [8.681, 5.234, 1.975], [3.093, 9.277, 2.834], [2.56, 5.726, 10.742]], "Sn": [[4.536, 1.584, 4.275], [1.955, 9.314, 10.326], [5.362, 6.361, 4.2], [10.68, 7.347, 8.946], [9.653, 3.897, 5.814], [6.551, 3.928, 6.386], [2.083, 6.915, 6.89], [3.32, 3.935, 6.309]]}}, "run_times": ["r²SCAN response to a field in our DFT code, 4 runs (99 to 102 atoms): 27 to 29 s each on one H100."]}